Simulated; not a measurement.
{"formula": "Ba4TeS3", "space_group": "Cmmm", "property": "Bader charges", "method": {"name": "r²SCAN+rVV10, with Bader's analysis of the density", "program": "our DFT code", "known_error": "In our tests on over 100 crystals, our DFT code's and VASP's mean charges of an element differed by 0.01 e in the median, and by about 0.3 e at most, in perchlorates, where our DFT code's match a calculation with all the electrons."}, "notes": ["A Bader charge is not an oxidation state: in a salt it's usually smaller, and in an alloy it also counts how the atoms share the space.", "Our own script averages the atoms' charges, and gives any maximum of the density on a bond between two like atoms of a non-metal or metalloid to those atoms.", "The values leave out spin–orbit coupling.", "The remaining notes are on the crystal's structure and ground state.", "The gap in r²SCAN+rVV10 is typically 20 to 30% too narrow, by our tests.", "With spin–orbit coupling a gap in r²SCAN+rVV10 is usually too narrow, so it needn't be nearer the real one than the gap without."], "values": {"mean_charges_e": {"Ba": 1.45, "Te": -1.37, "S": -1.47}, "mean_basin_volumes_Å3": {"Ba": 28.4, "Te": 50.3, "S": 39.2}}, "structure": {"cell": {"a": 9.276, "b": 13.112, "c": 4.629}, "sites": [["Ba", "4g", 0.2345, 0, 0], ["Ba", "4j", 0, 0.2426, 0.5], ["Te", "2c", 0.5, 0, 0.5], ["S", "2d", 0, 0, 0.5], ["S", "4e", 0.25, 0.25, 0]], "relaxed_in": "r²SCAN+rVV10", "starting_structure": "a calculated one from the Alexandria database"}, "ground_state": {"method": "r²SCAN+rVV10", "program": "our DFT code", "energy_above_hull_meV_per_atom": 41, "magnetic_order": "none"}, "run_times": {"this_property": ["Our DFT code, r²SCAN+rVV10 single point with Bader charges (8 atoms, 128 k-points): 17 s on 4 vCPUs (AMD EPYC)."]}}